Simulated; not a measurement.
{"series": "H at the N vacancy of GaN in a stack of SiO₂ on the polar faces of GaN, by its depth at interface 1, the Ga face, (0001), of GaN under SiO₂", "what_changes": "its depth, and with it the local bonds and strain, which differ from site to site", "about": "These values are gathered from the members' own records, and the series may have further members that aren't given here. A pair of members is compared in the methods that have both. The methods disagree on it if two put it in opposite orders, each by more than any stated margin, and it's otherwise too close to tell if one is within that margin. Signs are counted likewise. A percentage is null where the mean size is within the margin. Agreement between methods doesn't show that they're right.", "quantities": [{"quantity": "the binding energy against the free atoms or radicals, in eV, with the Fermi level at mid-gap in GaN", "methods_and_checks": ["Plane-wave PAW DFT, with waves that fade out about a cutoff of 510 eV and end at 561, the one k-point (¼, ¼, ¼) and 0.01 eV of Gaussian smearing. The meta-GGA r²SCAN and the screened hybrid HSE06 each relaxed all the atoms, at a fixed lattice. The learned potential PET-MAD proposed the forms. Each defect is in its lowest held charge, and a group such as OH is whole unless a note says otherwise. A layer's band edges are calculated apart, in the same functional on a k-mesh, and lined up by the potential at its inner atoms. They are the bulk material's, and lack a thin layer's confinement, though a monolayer's are those of the lone sheet. A crystal's have r²SCAN's shift from spin–orbit coupling, which nothing else has, and a glass's lie in the tails of its bands. Against 10 measured activation energies of H₂'s reaction with dangling bonds and of the H's loss, with zero-point terms, HSE06 was 0.35 eV off on average (16% of their size). That missed our marks, but beat predicting no change between like cases. The others' mean misses were: HISS 0.36 eV (17%), r²SCAN 0.39 eV (18%). At the Si and Ge of a channel, its barriers counted from H₂ in the gas were on average 0.33 eV too low (21%), and its energies to free an H atom 0.48 eV too high (18%). Some of the measured barriers count from H₂ dissolved in the oxide, which could move that first error by 0.1 eV (6%) either way. Those are all in Si, SiGe, SiC or SiO₂, and no other material's, passivant's or step's energy was checked. r²SCAN's anharmonic X–H stretches were on average 2.6% from 12 measured ones, some of them on free surfaces. That failed our check, as it did no better between like cases than predicting no change. Against 10 measured levels of dangling bonds at Si and SiC under SiO₂, HSE06 was 0.58 eV off on average (28% of the gap). That failed our check, as it did no better between like cases than predicting no change. On Si its +1/0 levels were on average 0.31 eV too low (28%), and its 0/−1 levels 0.13 eV too high (12%). On the hollow site, which was tried afterwards, its +1/0 level was 0.43 eV too low (13%), and its 0/−1 level 0.92 eV too high (28%). Against 46 measured levels of main-group defects in bulk crystals, placed in the middle of such stacks' channels, HSE06 gave a value for 43, and was 0.13 eV off on average (7% of the gap). That missed our marks, but beat predicting no change between like cases. Against 24 measured levels of transition metals placed likewise, HSE06 was 0.18 eV off on average (13% of the gap). That passed our check. Against 9 measured levels in insulators, which are less surely assigned, HSE06 gave a value for 7, and was 0.54 eV off on average (8% of the insulator's calculated gap), mostly too low. That missed our marks, but beat predicting no change between like cases. Against 36 measured valence offsets at insulators, HSE06 was 0.73 eV off on average (36% of their size), mostly too low. That missed our marks, but beat predicting no change between like cases. HSE06's isotropic hyperfine couplings were a median of 22% from 9 measured ones. That missed our marks, but beat predicting no change between like cases. For SiO₂ on the polar faces of GaN, the HSE06 barrier for holes from GaN into amorphous SiO₂, at its (000-1) face, is 1.60 eV (60%) under the median of 2 laboratories' measurements, which span 1.1 eV. For SiO₂ on the polar faces of GaN, the HSE06 barrier for electrons from GaN into amorphous SiO₂, at its (0001) face, is 0.31 eV (11%) over one laboratory's measurement. For SiO₂ on the polar faces of GaN, the HSE06 barrier for electrons from GaN into amorphous SiO₂, at its (000-1) face, is 1.10 eV (52%) over one laboratory's measurement."], "members": [{"member": "at a depth of 1.3 Å (N133, which was bonded to four Ga)", "note": "At mid-gap HSE06 has the charge +3 when bare, and +2 with the passivant. In HSE06's charge +4 the passivant has left the vacancy's neighbours, and bonds only to O241. The stack's own O247 lies within 1.2 Å of the vacant site, so that charge's energies and levels aren't those of an open vacancy. In HSE06's charge +1 the passivant has left the vacancy's neighbours, and bonds only to O152. The stack's own O247 lies within 1.2 Å of the vacant site, so that charge's energies and levels aren't those of an open vacancy. In HSE06's charge −1 the passivant has left the vacancy's neighbours, and bonds only to N123. That charge's energies and levels are those of the open vacancy with the passivant beside it. In HSE06's charge −2 the passivant has left the vacancy's neighbours, and bonds only to N134. That charge's energies and levels are those of the open vacancy with the passivant beside it. Bare: In HSE06's charge +3, +2, +1, 0 and −1 a neighbouring O has moved into the vacant site and left its own, which makes another defect. So a level between such a charge and another joins two different defects. Bare: In HSE06 these atoms have left their sites in the clean stack, by up to 2.4 Å: in charge +3 and +2, O152 and Si182; in charge 0 and −1, O152. The energies and levels of such a charge include that rearrangement. Bare: In charge −3 the atoms ended in different forms in HSE06 and r²SCAN, so part of their difference is one of structure. Bare: In HSE06's charge +3 and +2 the stack has rebonded well beyond the defect, and an atom over 5 Å away has moved by over 1 Å. Its energy and levels include that rearrangement. With the passivant: In HSE06 these atoms have left their sites in the clean stack, by up to 3.2 Å: in charge +4, O152, Si182 and O247; in charge +2 and 0, H267 and O152; in charge +1, O152; in charge −1, Ga149; in charge −2, Ga147. The energies and levels of such a charge include that rearrangement. "}, {"member": "at a depth of 3.9 Å (N101, which was bonded to four Ga)", "note": "At mid-gap HSE06 has the charge +1 when bare, and +2 with the passivant. In HSE06's charge +4 the passivant has left the vacancy's neighbours, and bonds only to N95. That charge's energies and levels are those of the open vacancy with the passivant beside it. In HSE06's charge +3 the passivant has left the vacancy's neighbours, and bonds only to N95. That charge's energies and levels are those of the open vacancy with the passivant beside it. In HSE06's charge +2 the passivant is beyond a covalent bond's length from every atom of the stack.", "HSE06": 2.07, "HISS": 2.19, "r²SCAN": 2.04}, {"member": "at a depth of 6.5 Å (N68, which was bonded to four Ga)", "note": "At mid-gap HSE06 has the charge +1 when bare, and +2 with the passivant. In HSE06's charge +4 the passivant has left the vacancy's neighbours, and bonds only to N41. That charge's energies and levels are those of the open vacancy with the passivant beside it. In HSE06's charge +3 the passivant has left the vacancy's neighbours, and bonds only to N41. That charge's energies and levels are those of the open vacancy with the passivant beside it. In HSE06's charge +2 the passivant is beyond a covalent bond's length from every atom of the stack.", "HSE06": 1.98, "HISS": 2.07, "r²SCAN": 1.94}]}, {"quantity": "the energy that passivation takes up, in eV, with atoms exchanged with their elements and the Fermi level at mid-gap in GaN", "methods_and_checks": ["Plane-wave PAW DFT, with waves that fade out about a cutoff of 510 eV and end at 561, the one k-point (¼, ¼, ¼) and 0.01 eV of Gaussian smearing. The meta-GGA r²SCAN and the screened hybrid HSE06 each relaxed all the atoms, at a fixed lattice. The learned potential PET-MAD proposed the forms. Each defect is in its lowest held charge, and a group such as OH is whole unless a note says otherwise. A layer's band edges are calculated apart, in the same functional on a k-mesh, and lined up by the potential at its inner atoms. They are the bulk material's, and lack a thin layer's confinement, though a monolayer's are those of the lone sheet. A crystal's have r²SCAN's shift from spin–orbit coupling, which nothing else has, and a glass's lie in the tails of its bands. Against 10 measured activation energies of H₂'s reaction with dangling bonds and of the H's loss, with zero-point terms, HSE06 was 0.35 eV off on average (16% of their size). That missed our marks, but beat predicting no change between like cases. The others' mean misses were: HISS 0.36 eV (17%), r²SCAN 0.39 eV (18%). At the Si and Ge of a channel, its barriers counted from H₂ in the gas were on average 0.33 eV too low (21%), and its energies to free an H atom 0.48 eV too high (18%). Some of the measured barriers count from H₂ dissolved in the oxide, which could move that first error by 0.1 eV (6%) either way. Those are all in Si, SiGe, SiC or SiO₂, and no other material's, passivant's or step's energy was checked. r²SCAN's anharmonic X–H stretches were on average 2.6% from 12 measured ones, some of them on free surfaces. That failed our check, as it did no better between like cases than predicting no change. Against 10 measured levels of dangling bonds at Si and SiC under SiO₂, HSE06 was 0.58 eV off on average (28% of the gap). That failed our check, as it did no better between like cases than predicting no change. On Si its +1/0 levels were on average 0.31 eV too low (28%), and its 0/−1 levels 0.13 eV too high (12%). On the hollow site, which was tried afterwards, its +1/0 level was 0.43 eV too low (13%), and its 0/−1 level 0.92 eV too high (28%). Against 46 measured levels of main-group defects in bulk crystals, placed in the middle of such stacks' channels, HSE06 gave a value for 43, and was 0.13 eV off on average (7% of the gap). That missed our marks, but beat predicting no change between like cases. Against 24 measured levels of transition metals placed likewise, HSE06 was 0.18 eV off on average (13% of the gap). That passed our check. Against 9 measured levels in insulators, which are less surely assigned, HSE06 gave a value for 7, and was 0.54 eV off on average (8% of the insulator's calculated gap), mostly too low. That missed our marks, but beat predicting no change between like cases. Against 36 measured valence offsets at insulators, HSE06 was 0.73 eV off on average (36% of their size), mostly too low. That missed our marks, but beat predicting no change between like cases. HSE06's isotropic hyperfine couplings were a median of 22% from 9 measured ones. That missed our marks, but beat predicting no change between like cases. For SiO₂ on the polar faces of GaN, the HSE06 barrier for holes from GaN into amorphous SiO₂, at its (000-1) face, is 1.60 eV (60%) under the median of 2 laboratories' measurements, which span 1.1 eV. For SiO₂ on the polar faces of GaN, the HSE06 barrier for electrons from GaN into amorphous SiO₂, at its (0001) face, is 0.31 eV (11%) over one laboratory's measurement. For SiO₂ on the polar faces of GaN, the HSE06 barrier for electrons from GaN into amorphous SiO₂, at its (000-1) face, is 1.10 eV (52%) over one laboratory's measurement."], "members": [{"member": "at a depth of 1.3 Å (N133, which was bonded to four Ga)", "note": "At mid-gap HSE06 has the charge +3 when bare, and +2 with the passivant. In HSE06's charge +4 the passivant has left the vacancy's neighbours, and bonds only to O241. The stack's own O247 lies within 1.2 Å of the vacant site, so that charge's energies and levels aren't those of an open vacancy. In HSE06's charge +1 the passivant has left the vacancy's neighbours, and bonds only to O152. The stack's own O247 lies within 1.2 Å of the vacant site, so that charge's energies and levels aren't those of an open vacancy. In HSE06's charge −1 the passivant has left the vacancy's neighbours, and bonds only to N123. That charge's energies and levels are those of the open vacancy with the passivant beside it. In HSE06's charge −2 the passivant has left the vacancy's neighbours, and bonds only to N134. That charge's energies and levels are those of the open vacancy with the passivant beside it. Bare: In HSE06's charge +3, +2, +1, 0 and −1 a neighbouring O has moved into the vacant site and left its own, which makes another defect. So a level between such a charge and another joins two different defects. Bare: In HSE06 these atoms have left their sites in the clean stack, by up to 2.4 Å: in charge +3 and +2, O152 and Si182; in charge 0 and −1, O152. The energies and levels of such a charge include that rearrangement. Bare: In charge −3 the atoms ended in different forms in HSE06 and r²SCAN, so part of their difference is one of structure. Bare: In HSE06's charge +3 and +2 the stack has rebonded well beyond the defect, and an atom over 5 Å away has moved by over 1 Å. Its energy and levels include that rearrangement. With the passivant: In HSE06 these atoms have left their sites in the clean stack, by up to 3.2 Å: in charge +4, O152, Si182 and O247; in charge +2 and 0, H267 and O152; in charge +1, O152; in charge −1, Ga149; in charge −2, Ga147. The energies and levels of such a charge include that rearrangement. "}, {"member": "at a depth of 3.9 Å (N101, which was bonded to four Ga)", "note": "At mid-gap HSE06 has the charge +1 when bare, and +2 with the passivant. In HSE06's charge +4 the passivant has left the vacancy's neighbours, and bonds only to N95. That charge's energies and levels are those of the open vacancy with the passivant beside it. In HSE06's charge +3 the passivant has left the vacancy's neighbours, and bonds only to N95. That charge's energies and levels are those of the open vacancy with the passivant beside it. In HSE06's charge +2 the passivant is beyond a covalent bond's length from every atom of the stack.", "HSE06": 0.19, "HISS": 0.07, "r²SCAN": 0.3}, {"member": "at a depth of 6.5 Å (N68, which was bonded to four Ga)", "note": "At mid-gap HSE06 has the charge +1 when bare, and +2 with the passivant. In HSE06's charge +4 the passivant has left the vacancy's neighbours, and bonds only to N41. That charge's energies and levels are those of the open vacancy with the passivant beside it. In HSE06's charge +3 the passivant has left the vacancy's neighbours, and bonds only to N41. That charge's energies and levels are those of the open vacancy with the passivant beside it. In HSE06's charge +2 the passivant is beyond a covalent bond's length from every atom of the stack.", "HSE06": 0.28, "HISS": 0.2, "r²SCAN": 0.39}]}, {"quantity": "the level +4/+2 with the passivant, in eV over the valence edge of GaN", "methods_and_checks": ["Plane-wave PAW DFT, with waves that fade out about a cutoff of 510 eV and end at 561, the one k-point (¼, ¼, ¼) and 0.01 eV of Gaussian smearing. The meta-GGA r²SCAN and the screened hybrid HSE06 each relaxed all the atoms, at a fixed lattice. The learned potential PET-MAD proposed the forms. Each defect is in its lowest held charge, and a group such as OH is whole unless a note says otherwise. A layer's band edges are calculated apart, in the same functional on a k-mesh, and lined up by the potential at its inner atoms. They are the bulk material's, and lack a thin layer's confinement, though a monolayer's are those of the lone sheet. A crystal's have r²SCAN's shift from spin–orbit coupling, which nothing else has, and a glass's lie in the tails of its bands. Against 10 measured activation energies of H₂'s reaction with dangling bonds and of the H's loss, with zero-point terms, HSE06 was 0.35 eV off on average (16% of their size). That missed our marks, but beat predicting no change between like cases. The others' mean misses were: HISS 0.36 eV (17%), r²SCAN 0.39 eV (18%). At the Si and Ge of a channel, its barriers counted from H₂ in the gas were on average 0.33 eV too low (21%), and its energies to free an H atom 0.48 eV too high (18%). Some of the measured barriers count from H₂ dissolved in the oxide, which could move that first error by 0.1 eV (6%) either way. Those are all in Si, SiGe, SiC or SiO₂, and no other material's, passivant's or step's energy was checked. r²SCAN's anharmonic X–H stretches were on average 2.6% from 12 measured ones, some of them on free surfaces. That failed our check, as it did no better between like cases than predicting no change. Against 10 measured levels of dangling bonds at Si and SiC under SiO₂, HSE06 was 0.58 eV off on average (28% of the gap). That failed our check, as it did no better between like cases than predicting no change. On Si its +1/0 levels were on average 0.31 eV too low (28%), and its 0/−1 levels 0.13 eV too high (12%). On the hollow site, which was tried afterwards, its +1/0 level was 0.43 eV too low (13%), and its 0/−1 level 0.92 eV too high (28%). Against 46 measured levels of main-group defects in bulk crystals, placed in the middle of such stacks' channels, HSE06 gave a value for 43, and was 0.13 eV off on average (7% of the gap). That missed our marks, but beat predicting no change between like cases. Against 24 measured levels of transition metals placed likewise, HSE06 was 0.18 eV off on average (13% of the gap). That passed our check. Against 9 measured levels in insulators, which are less surely assigned, HSE06 gave a value for 7, and was 0.54 eV off on average (8% of the insulator's calculated gap), mostly too low. That missed our marks, but beat predicting no change between like cases. Against 36 measured valence offsets at insulators, HSE06 was 0.73 eV off on average (36% of their size), mostly too low. That missed our marks, but beat predicting no change between like cases. HSE06's isotropic hyperfine couplings were a median of 22% from 9 measured ones. That missed our marks, but beat predicting no change between like cases. For SiO₂ on the polar faces of GaN, the HSE06 barrier for holes from GaN into amorphous SiO₂, at its (000-1) face, is 1.60 eV (60%) under the median of 2 laboratories' measurements, which span 1.1 eV. For SiO₂ on the polar faces of GaN, the HSE06 barrier for electrons from GaN into amorphous SiO₂, at its (0001) face, is 0.31 eV (11%) over one laboratory's measurement. For SiO₂ on the polar faces of GaN, the HSE06 barrier for electrons from GaN into amorphous SiO₂, at its (000-1) face, is 1.10 eV (52%) over one laboratory's measurement."], "members": [{"member": "at a depth of 1.3 Å (N133, which was bonded to four Ga)", "note": "In HSE06's charge +4 the passivant has left the vacancy's neighbours, and bonds only to O241. The stack's own O247 lies within 1.2 Å of the vacant site, so that charge's energies and levels aren't those of an open vacancy. In HSE06's charge +1 the passivant has left the vacancy's neighbours, and bonds only to O152. The stack's own O247 lies within 1.2 Å of the vacant site, so that charge's energies and levels aren't those of an open vacancy. In HSE06's charge −1 the passivant has left the vacancy's neighbours, and bonds only to N123. That charge's energies and levels are those of the open vacancy with the passivant beside it. In HSE06's charge −2 the passivant has left the vacancy's neighbours, and bonds only to N134. That charge's energies and levels are those of the open vacancy with the passivant beside it. Bare: In HSE06's charge +3, +2, +1, 0 and −1 a neighbouring O has moved into the vacant site and left its own, which makes another defect. So a level between such a charge and another joins two different defects. Bare: In HSE06 these atoms have left their sites in the clean stack, by up to 2.4 Å: in charge +3 and +2, O152 and Si182; in charge 0 and −1, O152. The energies and levels of such a charge include that rearrangement. Bare: In charge −3 the atoms ended in different forms in HSE06 and r²SCAN, so part of their difference is one of structure. Bare: In HSE06's charge +3 and +2 the stack has rebonded well beyond the defect, and an atom over 5 Å away has moved by over 1 Å. Its energy and levels include that rearrangement. With the passivant: In HSE06 these atoms have left their sites in the clean stack, by up to 3.2 Å: in charge +4, O152, Si182 and O247; in charge +2 and 0, H267 and O152; in charge +1, O152; in charge −1, Ga149; in charge −2, Ga147. The energies and levels of such a charge include that rearrangement. "}, {"member": "at a depth of 3.9 Å (N101, which was bonded to four Ga)", "note": "In HSE06's charge +4 the passivant has left the vacancy's neighbours, and bonds only to N95. That charge's energies and levels are those of the open vacancy with the passivant beside it. In HSE06's charge +3 the passivant has left the vacancy's neighbours, and bonds only to N95. That charge's energies and levels are those of the open vacancy with the passivant beside it. In HSE06's charge +2 the passivant is beyond a covalent bond's length from every atom of the stack.", "HSE06": -0.38, "HISS": -0.08, "TASK": -0.96}, {"member": "at a depth of 6.5 Å (N68, which was bonded to four Ga)", "note": "In HSE06's charge +4 the passivant has left the vacancy's neighbours, and bonds only to N41. That charge's energies and levels are those of the open vacancy with the passivant beside it. In HSE06's charge +3 the passivant has left the vacancy's neighbours, and bonds only to N41. That charge's energies and levels are those of the open vacancy with the passivant beside it. In HSE06's charge +2 the passivant is beyond a covalent bond's length from every atom of the stack.", "HSE06": -0.11, "HISS": 0.24, "TASK": -0.69, "r²SCAN": -0.75}]}, {"quantity": "the level +2/+1 with the passivant, in eV over the valence edge of GaN", "methods_and_checks": ["Plane-wave PAW DFT, with waves that fade out about a cutoff of 510 eV and end at 561, the one k-point (¼, ¼, ¼) and 0.01 eV of Gaussian smearing. The meta-GGA r²SCAN and the screened hybrid HSE06 each relaxed all the atoms, at a fixed lattice. The learned potential PET-MAD proposed the forms. Each defect is in its lowest held charge, and a group such as OH is whole unless a note says otherwise. A layer's band edges are calculated apart, in the same functional on a k-mesh, and lined up by the potential at its inner atoms. They are the bulk material's, and lack a thin layer's confinement, though a monolayer's are those of the lone sheet. A crystal's have r²SCAN's shift from spin–orbit coupling, which nothing else has, and a glass's lie in the tails of its bands. Against 10 measured activation energies of H₂'s reaction with dangling bonds and of the H's loss, with zero-point terms, HSE06 was 0.35 eV off on average (16% of their size). That missed our marks, but beat predicting no change between like cases. The others' mean misses were: HISS 0.36 eV (17%), r²SCAN 0.39 eV (18%). At the Si and Ge of a channel, its barriers counted from H₂ in the gas were on average 0.33 eV too low (21%), and its energies to free an H atom 0.48 eV too high (18%). Some of the measured barriers count from H₂ dissolved in the oxide, which could move that first error by 0.1 eV (6%) either way. Those are all in Si, SiGe, SiC or SiO₂, and no other material's, passivant's or step's energy was checked. r²SCAN's anharmonic X–H stretches were on average 2.6% from 12 measured ones, some of them on free surfaces. That failed our check, as it did no better between like cases than predicting no change. Against 10 measured levels of dangling bonds at Si and SiC under SiO₂, HSE06 was 0.58 eV off on average (28% of the gap). That failed our check, as it did no better between like cases than predicting no change. On Si its +1/0 levels were on average 0.31 eV too low (28%), and its 0/−1 levels 0.13 eV too high (12%). On the hollow site, which was tried afterwards, its +1/0 level was 0.43 eV too low (13%), and its 0/−1 level 0.92 eV too high (28%). Against 46 measured levels of main-group defects in bulk crystals, placed in the middle of such stacks' channels, HSE06 gave a value for 43, and was 0.13 eV off on average (7% of the gap). That missed our marks, but beat predicting no change between like cases. Against 24 measured levels of transition metals placed likewise, HSE06 was 0.18 eV off on average (13% of the gap). That passed our check. Against 9 measured levels in insulators, which are less surely assigned, HSE06 gave a value for 7, and was 0.54 eV off on average (8% of the insulator's calculated gap), mostly too low. That missed our marks, but beat predicting no change between like cases. Against 36 measured valence offsets at insulators, HSE06 was 0.73 eV off on average (36% of their size), mostly too low. That missed our marks, but beat predicting no change between like cases. HSE06's isotropic hyperfine couplings were a median of 22% from 9 measured ones. That missed our marks, but beat predicting no change between like cases. For SiO₂ on the polar faces of GaN, the HSE06 barrier for holes from GaN into amorphous SiO₂, at its (000-1) face, is 1.60 eV (60%) under the median of 2 laboratories' measurements, which span 1.1 eV. For SiO₂ on the polar faces of GaN, the HSE06 barrier for electrons from GaN into amorphous SiO₂, at its (0001) face, is 0.31 eV (11%) over one laboratory's measurement. For SiO₂ on the polar faces of GaN, the HSE06 barrier for electrons from GaN into amorphous SiO₂, at its (000-1) face, is 1.10 eV (52%) over one laboratory's measurement."], "members": [{"member": "at a depth of 1.3 Å (N133, which was bonded to four Ga)", "note": "In HSE06 these two charges are never the lowest together. In HSE06's charge +4 the passivant has left the vacancy's neighbours, and bonds only to O241. The stack's own O247 lies within 1.2 Å of the vacant site, so that charge's energies and levels aren't those of an open vacancy. In HSE06's charge +1 the passivant has left the vacancy's neighbours, and bonds only to O152. The stack's own O247 lies within 1.2 Å of the vacant site, so that charge's energies and levels aren't those of an open vacancy. In HSE06's charge −1 the passivant has left the vacancy's neighbours, and bonds only to N123. That charge's energies and levels are those of the open vacancy with the passivant beside it. In HSE06's charge −2 the passivant has left the vacancy's neighbours, and bonds only to N134. That charge's energies and levels are those of the open vacancy with the passivant beside it. Bare: In HSE06's charge +3, +2, +1, 0 and −1 a neighbouring O has moved into the vacant site and left its own, which makes another defect. So a level between such a charge and another joins two different defects. Bare: In HSE06 these atoms have left their sites in the clean stack, by up to 2.4 Å: in charge +3 and +2, O152 and Si182; in charge 0 and −1, O152. The energies and levels of such a charge include that rearrangement. Bare: In charge −3 the atoms ended in different forms in HSE06 and r²SCAN, so part of their difference is one of structure. Bare: In HSE06's charge +3 and +2 the stack has rebonded well beyond the defect, and an atom over 5 Å away has moved by over 1 Å. Its energy and levels include that rearrangement. With the passivant: In HSE06 these atoms have left their sites in the clean stack, by up to 3.2 Å: in charge +4, O152, Si182 and O247; in charge +2 and 0, H267 and O152; in charge +1, O152; in charge −1, Ga149; in charge −2, Ga147. The energies and levels of such a charge include that rearrangement. "}, {"member": "at a depth of 3.9 Å (N101, which was bonded to four Ga)", "note": "In HSE06 these two charges are never the lowest together. In HSE06's charge +4 the passivant has left the vacancy's neighbours, and bonds only to N95. That charge's energies and levels are those of the open vacancy with the passivant beside it. In HSE06's charge +3 the passivant has left the vacancy's neighbours, and bonds only to N95. That charge's energies and levels are those of the open vacancy with the passivant beside it. In HSE06's charge +2 the passivant is beyond a covalent bond's length from every atom of the stack.", "HSE06": 2.25, "HISS": 2.75, "TASK": 1.85, "r²SCAN": 1.61}, {"member": "at a depth of 6.5 Å (N68, which was bonded to four Ga)", "note": "In HSE06 these two charges are never the lowest together. In HSE06's charge +4 the passivant has left the vacancy's neighbours, and bonds only to N41. That charge's energies and levels are those of the open vacancy with the passivant beside it. In HSE06's charge +3 the passivant has left the vacancy's neighbours, and bonds only to N41. That charge's energies and levels are those of the open vacancy with the passivant beside it. In HSE06's charge +2 the passivant is beyond a covalent bond's length from every atom of the stack.", "HSE06": 2.39, "TASK": 1.98, "r²SCAN": 1.73}]}, {"quantity": "the level +2/0 with the passivant, in eV over the valence edge of GaN", "methods_and_checks": ["Plane-wave PAW DFT, with waves that fade out about a cutoff of 510 eV and end at 561, the one k-point (¼, ¼, ¼) and 0.01 eV of Gaussian smearing. The meta-GGA r²SCAN and the screened hybrid HSE06 each relaxed all the atoms, at a fixed lattice. The learned potential PET-MAD proposed the forms. Each defect is in its lowest held charge, and a group such as OH is whole unless a note says otherwise. A layer's band edges are calculated apart, in the same functional on a k-mesh, and lined up by the potential at its inner atoms. They are the bulk material's, and lack a thin layer's confinement, though a monolayer's are those of the lone sheet. A crystal's have r²SCAN's shift from spin–orbit coupling, which nothing else has, and a glass's lie in the tails of its bands. Against 10 measured activation energies of H₂'s reaction with dangling bonds and of the H's loss, with zero-point terms, HSE06 was 0.35 eV off on average (16% of their size). That missed our marks, but beat predicting no change between like cases. The others' mean misses were: HISS 0.36 eV (17%), r²SCAN 0.39 eV (18%). At the Si and Ge of a channel, its barriers counted from H₂ in the gas were on average 0.33 eV too low (21%), and its energies to free an H atom 0.48 eV too high (18%). Some of the measured barriers count from H₂ dissolved in the oxide, which could move that first error by 0.1 eV (6%) either way. Those are all in Si, SiGe, SiC or SiO₂, and no other material's, passivant's or step's energy was checked. r²SCAN's anharmonic X–H stretches were on average 2.6% from 12 measured ones, some of them on free surfaces. That failed our check, as it did no better between like cases than predicting no change. Against 10 measured levels of dangling bonds at Si and SiC under SiO₂, HSE06 was 0.58 eV off on average (28% of the gap). That failed our check, as it did no better between like cases than predicting no change. On Si its +1/0 levels were on average 0.31 eV too low (28%), and its 0/−1 levels 0.13 eV too high (12%). On the hollow site, which was tried afterwards, its +1/0 level was 0.43 eV too low (13%), and its 0/−1 level 0.92 eV too high (28%). Against 46 measured levels of main-group defects in bulk crystals, placed in the middle of such stacks' channels, HSE06 gave a value for 43, and was 0.13 eV off on average (7% of the gap). That missed our marks, but beat predicting no change between like cases. Against 24 measured levels of transition metals placed likewise, HSE06 was 0.18 eV off on average (13% of the gap). That passed our check. Against 9 measured levels in insulators, which are less surely assigned, HSE06 gave a value for 7, and was 0.54 eV off on average (8% of the insulator's calculated gap), mostly too low. That missed our marks, but beat predicting no change between like cases. Against 36 measured valence offsets at insulators, HSE06 was 0.73 eV off on average (36% of their size), mostly too low. That missed our marks, but beat predicting no change between like cases. HSE06's isotropic hyperfine couplings were a median of 22% from 9 measured ones. That missed our marks, but beat predicting no change between like cases. For SiO₂ on the polar faces of GaN, the HSE06 barrier for holes from GaN into amorphous SiO₂, at its (000-1) face, is 1.60 eV (60%) under the median of 2 laboratories' measurements, which span 1.1 eV. For SiO₂ on the polar faces of GaN, the HSE06 barrier for electrons from GaN into amorphous SiO₂, at its (0001) face, is 0.31 eV (11%) over one laboratory's measurement. For SiO₂ on the polar faces of GaN, the HSE06 barrier for electrons from GaN into amorphous SiO₂, at its (000-1) face, is 1.10 eV (52%) over one laboratory's measurement."], "members": [{"member": "at a depth of 1.3 Å (N133, which was bonded to four Ga)", "note": "In HSE06's charge +4 the passivant has left the vacancy's neighbours, and bonds only to O241. The stack's own O247 lies within 1.2 Å of the vacant site, so that charge's energies and levels aren't those of an open vacancy. In HSE06's charge +1 the passivant has left the vacancy's neighbours, and bonds only to O152. The stack's own O247 lies within 1.2 Å of the vacant site, so that charge's energies and levels aren't those of an open vacancy. In HSE06's charge −1 the passivant has left the vacancy's neighbours, and bonds only to N123. That charge's energies and levels are those of the open vacancy with the passivant beside it. In HSE06's charge −2 the passivant has left the vacancy's neighbours, and bonds only to N134. That charge's energies and levels are those of the open vacancy with the passivant beside it. Bare: In HSE06's charge +3, +2, +1, 0 and −1 a neighbouring O has moved into the vacant site and left its own, which makes another defect. So a level between such a charge and another joins two different defects. Bare: In HSE06 these atoms have left their sites in the clean stack, by up to 2.4 Å: in charge +3 and +2, O152 and Si182; in charge 0 and −1, O152. The energies and levels of such a charge include that rearrangement. Bare: In charge −3 the atoms ended in different forms in HSE06 and r²SCAN, so part of their difference is one of structure. Bare: In HSE06's charge +3 and +2 the stack has rebonded well beyond the defect, and an atom over 5 Å away has moved by over 1 Å. Its energy and levels include that rearrangement. With the passivant: In HSE06 these atoms have left their sites in the clean stack, by up to 3.2 Å: in charge +4, O152, Si182 and O247; in charge +2 and 0, H267 and O152; in charge +1, O152; in charge −1, Ga149; in charge −2, Ga147. The energies and levels of such a charge include that rearrangement. "}, {"member": "at a depth of 3.9 Å (N101, which was bonded to four Ga)", "note": "In HSE06's charge +4 the passivant has left the vacancy's neighbours, and bonds only to N95. That charge's energies and levels are those of the open vacancy with the passivant beside it. In HSE06's charge +3 the passivant has left the vacancy's neighbours, and bonds only to N95. That charge's energies and levels are those of the open vacancy with the passivant beside it. In HSE06's charge +2 the passivant is beyond a covalent bond's length from every atom of the stack.", "HSE06": 2.07, "HISS": 2.53, "TASK": 1.63}, {"member": "at a depth of 6.5 Å (N68, which was bonded to four Ga)", "note": "In HSE06's charge +4 the passivant has left the vacancy's neighbours, and bonds only to N41. That charge's energies and levels are those of the open vacancy with the passivant beside it. In HSE06's charge +3 the passivant has left the vacancy's neighbours, and bonds only to N41. That charge's energies and levels are those of the open vacancy with the passivant beside it. In HSE06's charge +2 the passivant is beyond a covalent bond's length from every atom of the stack.", "HSE06": 2.16, "HISS": 2.6, "TASK": 1.75, "r²SCAN": 1.56}]}, {"quantity": "the level +1/0 with the passivant, in eV over the valence edge of GaN", "methods_and_checks": ["Plane-wave PAW DFT, with waves that fade out about a cutoff of 510 eV and end at 561, the one k-point (¼, ¼, ¼) and 0.01 eV of Gaussian smearing. The meta-GGA r²SCAN and the screened hybrid HSE06 each relaxed all the atoms, at a fixed lattice. The learned potential PET-MAD proposed the forms. Each defect is in its lowest held charge, and a group such as OH is whole unless a note says otherwise. A layer's band edges are calculated apart, in the same functional on a k-mesh, and lined up by the potential at its inner atoms. They are the bulk material's, and lack a thin layer's confinement, though a monolayer's are those of the lone sheet. A crystal's have r²SCAN's shift from spin–orbit coupling, which nothing else has, and a glass's lie in the tails of its bands. Against 10 measured activation energies of H₂'s reaction with dangling bonds and of the H's loss, with zero-point terms, HSE06 was 0.35 eV off on average (16% of their size). That missed our marks, but beat predicting no change between like cases. The others' mean misses were: HISS 0.36 eV (17%), r²SCAN 0.39 eV (18%). At the Si and Ge of a channel, its barriers counted from H₂ in the gas were on average 0.33 eV too low (21%), and its energies to free an H atom 0.48 eV too high (18%). Some of the measured barriers count from H₂ dissolved in the oxide, which could move that first error by 0.1 eV (6%) either way. Those are all in Si, SiGe, SiC or SiO₂, and no other material's, passivant's or step's energy was checked. r²SCAN's anharmonic X–H stretches were on average 2.6% from 12 measured ones, some of them on free surfaces. That failed our check, as it did no better between like cases than predicting no change. Against 10 measured levels of dangling bonds at Si and SiC under SiO₂, HSE06 was 0.58 eV off on average (28% of the gap). That failed our check, as it did no better between like cases than predicting no change. On Si its +1/0 levels were on average 0.31 eV too low (28%), and its 0/−1 levels 0.13 eV too high (12%). On the hollow site, which was tried afterwards, its +1/0 level was 0.43 eV too low (13%), and its 0/−1 level 0.92 eV too high (28%). Against 46 measured levels of main-group defects in bulk crystals, placed in the middle of such stacks' channels, HSE06 gave a value for 43, and was 0.13 eV off on average (7% of the gap). That missed our marks, but beat predicting no change between like cases. Against 24 measured levels of transition metals placed likewise, HSE06 was 0.18 eV off on average (13% of the gap). That passed our check. Against 9 measured levels in insulators, which are less surely assigned, HSE06 gave a value for 7, and was 0.54 eV off on average (8% of the insulator's calculated gap), mostly too low. That missed our marks, but beat predicting no change between like cases. Against 36 measured valence offsets at insulators, HSE06 was 0.73 eV off on average (36% of their size), mostly too low. That missed our marks, but beat predicting no change between like cases. HSE06's isotropic hyperfine couplings were a median of 22% from 9 measured ones. That missed our marks, but beat predicting no change between like cases. For SiO₂ on the polar faces of GaN, the HSE06 barrier for holes from GaN into amorphous SiO₂, at its (000-1) face, is 1.60 eV (60%) under the median of 2 laboratories' measurements, which span 1.1 eV. For SiO₂ on the polar faces of GaN, the HSE06 barrier for electrons from GaN into amorphous SiO₂, at its (0001) face, is 0.31 eV (11%) over one laboratory's measurement. For SiO₂ on the polar faces of GaN, the HSE06 barrier for electrons from GaN into amorphous SiO₂, at its (000-1) face, is 1.10 eV (52%) over one laboratory's measurement."], "members": [{"member": "at a depth of 1.3 Å (N133, which was bonded to four Ga)", "note": "In HSE06 these two charges are never the lowest together. In HSE06's charge +4 the passivant has left the vacancy's neighbours, and bonds only to O241. The stack's own O247 lies within 1.2 Å of the vacant site, so that charge's energies and levels aren't those of an open vacancy. In HSE06's charge +1 the passivant has left the vacancy's neighbours, and bonds only to O152. The stack's own O247 lies within 1.2 Å of the vacant site, so that charge's energies and levels aren't those of an open vacancy. In HSE06's charge −1 the passivant has left the vacancy's neighbours, and bonds only to N123. That charge's energies and levels are those of the open vacancy with the passivant beside it. In HSE06's charge −2 the passivant has left the vacancy's neighbours, and bonds only to N134. That charge's energies and levels are those of the open vacancy with the passivant beside it. Bare: In HSE06's charge +3, +2, +1, 0 and −1 a neighbouring O has moved into the vacant site and left its own, which makes another defect. So a level between such a charge and another joins two different defects. Bare: In HSE06 these atoms have left their sites in the clean stack, by up to 2.4 Å: in charge +3 and +2, O152 and Si182; in charge 0 and −1, O152. The energies and levels of such a charge include that rearrangement. Bare: In charge −3 the atoms ended in different forms in HSE06 and r²SCAN, so part of their difference is one of structure. Bare: In HSE06's charge +3 and +2 the stack has rebonded well beyond the defect, and an atom over 5 Å away has moved by over 1 Å. Its energy and levels include that rearrangement. With the passivant: In HSE06 these atoms have left their sites in the clean stack, by up to 3.2 Å: in charge +4, O152, Si182 and O247; in charge +2 and 0, H267 and O152; in charge +1, O152; in charge −1, Ga149; in charge −2, Ga147. The energies and levels of such a charge include that rearrangement. ", "r²SCAN": 1.0}, {"member": "at a depth of 3.9 Å (N101, which was bonded to four Ga)", "note": "In HSE06 these two charges are never the lowest together. In HSE06's charge +4 the passivant has left the vacancy's neighbours, and bonds only to N95. That charge's energies and levels are those of the open vacancy with the passivant beside it. In HSE06's charge +3 the passivant has left the vacancy's neighbours, and bonds only to N95. That charge's energies and levels are those of the open vacancy with the passivant beside it. In HSE06's charge +2 the passivant is beyond a covalent bond's length from every atom of the stack.", "HSE06": 1.88, "HISS": 2.3, "TASK": 1.42, "r²SCAN": 1.33}, {"member": "at a depth of 6.5 Å (N68, which was bonded to four Ga)", "note": "In HSE06 these two charges are never the lowest together. In HSE06's charge +4 the passivant has left the vacancy's neighbours, and bonds only to N41. That charge's energies and levels are those of the open vacancy with the passivant beside it. In HSE06's charge +3 the passivant has left the vacancy's neighbours, and bonds only to N41. That charge's energies and levels are those of the open vacancy with the passivant beside it. In HSE06's charge +2 the passivant is beyond a covalent bond's length from every atom of the stack.", "HSE06": 1.94, "HISS": 2.34, "TASK": 1.51, "r²SCAN": 1.39}]}, {"quantity": "the level +4/+3 with the passivant, in eV over the valence edge of GaN", "methods_and_checks": ["Plane-wave PAW DFT, with waves that fade out about a cutoff of 510 eV and end at 561, the one k-point (¼, ¼, ¼) and 0.01 eV of Gaussian smearing. The meta-GGA r²SCAN and the screened hybrid HSE06 each relaxed all the atoms, at a fixed lattice. The learned potential PET-MAD proposed the forms. Each defect is in its lowest held charge, and a group such as OH is whole unless a note says otherwise. A layer's band edges are calculated apart, in the same functional on a k-mesh, and lined up by the potential at its inner atoms. They are the bulk material's, and lack a thin layer's confinement, though a monolayer's are those of the lone sheet. A crystal's have r²SCAN's shift from spin–orbit coupling, which nothing else has, and a glass's lie in the tails of its bands. Against 10 measured activation energies of H₂'s reaction with dangling bonds and of the H's loss, with zero-point terms, HSE06 was 0.35 eV off on average (16% of their size). That missed our marks, but beat predicting no change between like cases. The others' mean misses were: HISS 0.36 eV (17%), r²SCAN 0.39 eV (18%). At the Si and Ge of a channel, its barriers counted from H₂ in the gas were on average 0.33 eV too low (21%), and its energies to free an H atom 0.48 eV too high (18%). Some of the measured barriers count from H₂ dissolved in the oxide, which could move that first error by 0.1 eV (6%) either way. Those are all in Si, SiGe, SiC or SiO₂, and no other material's, passivant's or step's energy was checked. r²SCAN's anharmonic X–H stretches were on average 2.6% from 12 measured ones, some of them on free surfaces. That failed our check, as it did no better between like cases than predicting no change. Against 10 measured levels of dangling bonds at Si and SiC under SiO₂, HSE06 was 0.58 eV off on average (28% of the gap). That failed our check, as it did no better between like cases than predicting no change. On Si its +1/0 levels were on average 0.31 eV too low (28%), and its 0/−1 levels 0.13 eV too high (12%). On the hollow site, which was tried afterwards, its +1/0 level was 0.43 eV too low (13%), and its 0/−1 level 0.92 eV too high (28%). Against 46 measured levels of main-group defects in bulk crystals, placed in the middle of such stacks' channels, HSE06 gave a value for 43, and was 0.13 eV off on average (7% of the gap). That missed our marks, but beat predicting no change between like cases. Against 24 measured levels of transition metals placed likewise, HSE06 was 0.18 eV off on average (13% of the gap). That passed our check. Against 9 measured levels in insulators, which are less surely assigned, HSE06 gave a value for 7, and was 0.54 eV off on average (8% of the insulator's calculated gap), mostly too low. That missed our marks, but beat predicting no change between like cases. Against 36 measured valence offsets at insulators, HSE06 was 0.73 eV off on average (36% of their size), mostly too low. That missed our marks, but beat predicting no change between like cases. HSE06's isotropic hyperfine couplings were a median of 22% from 9 measured ones. That missed our marks, but beat predicting no change between like cases. For SiO₂ on the polar faces of GaN, the HSE06 barrier for holes from GaN into amorphous SiO₂, at its (000-1) face, is 1.60 eV (60%) under the median of 2 laboratories' measurements, which span 1.1 eV. For SiO₂ on the polar faces of GaN, the HSE06 barrier for electrons from GaN into amorphous SiO₂, at its (0001) face, is 0.31 eV (11%) over one laboratory's measurement. For SiO₂ on the polar faces of GaN, the HSE06 barrier for electrons from GaN into amorphous SiO₂, at its (000-1) face, is 1.10 eV (52%) over one laboratory's measurement."], "members": [{"member": "at a depth of 3.9 Å (N101, which was bonded to four Ga)", "note": "In HSE06 these two charges are never the lowest together. In HSE06's charge +4 the passivant has left the vacancy's neighbours, and bonds only to N95. That charge's energies and levels are those of the open vacancy with the passivant beside it. In HSE06's charge +3 the passivant has left the vacancy's neighbours, and bonds only to N95. That charge's energies and levels are those of the open vacancy with the passivant beside it. In HSE06's charge +2 the passivant is beyond a covalent bond's length from every atom of the stack.", "HSE06": 0.2, "TASK": -0.22}, {"member": "at a depth of 6.5 Å (N68, which was bonded to four Ga)", "note": "In HSE06 these two charges are never the lowest together. In HSE06's charge +4 the passivant has left the vacancy's neighbours, and bonds only to N41. That charge's energies and levels are those of the open vacancy with the passivant beside it. In HSE06's charge +3 the passivant has left the vacancy's neighbours, and bonds only to N41. That charge's energies and levels are those of the open vacancy with the passivant beside it. In HSE06's charge +2 the passivant is beyond a covalent bond's length from every atom of the stack.", "HSE06": 0.39, "HISS": 0.78, "TASK": -0.05, "r²SCAN": -0.21}]}, {"quantity": "the level +3/+2 with the passivant, in eV over the valence edge of GaN", "methods_and_checks": ["Plane-wave PAW DFT, with waves that fade out about a cutoff of 510 eV and end at 561, the one k-point (¼, ¼, ¼) and 0.01 eV of Gaussian smearing. The meta-GGA r²SCAN and the screened hybrid HSE06 each relaxed all the atoms, at a fixed lattice. The learned potential PET-MAD proposed the forms. Each defect is in its lowest held charge, and a group such as OH is whole unless a note says otherwise. A layer's band edges are calculated apart, in the same functional on a k-mesh, and lined up by the potential at its inner atoms. They are the bulk material's, and lack a thin layer's confinement, though a monolayer's are those of the lone sheet. A crystal's have r²SCAN's shift from spin–orbit coupling, which nothing else has, and a glass's lie in the tails of its bands. Against 10 measured activation energies of H₂'s reaction with dangling bonds and of the H's loss, with zero-point terms, HSE06 was 0.35 eV off on average (16% of their size). That missed our marks, but beat predicting no change between like cases. The others' mean misses were: HISS 0.36 eV (17%), r²SCAN 0.39 eV (18%). At the Si and Ge of a channel, its barriers counted from H₂ in the gas were on average 0.33 eV too low (21%), and its energies to free an H atom 0.48 eV too high (18%). Some of the measured barriers count from H₂ dissolved in the oxide, which could move that first error by 0.1 eV (6%) either way. Those are all in Si, SiGe, SiC or SiO₂, and no other material's, passivant's or step's energy was checked. r²SCAN's anharmonic X–H stretches were on average 2.6% from 12 measured ones, some of them on free surfaces. That failed our check, as it did no better between like cases than predicting no change. Against 10 measured levels of dangling bonds at Si and SiC under SiO₂, HSE06 was 0.58 eV off on average (28% of the gap). That failed our check, as it did no better between like cases than predicting no change. On Si its +1/0 levels were on average 0.31 eV too low (28%), and its 0/−1 levels 0.13 eV too high (12%). On the hollow site, which was tried afterwards, its +1/0 level was 0.43 eV too low (13%), and its 0/−1 level 0.92 eV too high (28%). Against 46 measured levels of main-group defects in bulk crystals, placed in the middle of such stacks' channels, HSE06 gave a value for 43, and was 0.13 eV off on average (7% of the gap). That missed our marks, but beat predicting no change between like cases. Against 24 measured levels of transition metals placed likewise, HSE06 was 0.18 eV off on average (13% of the gap). That passed our check. Against 9 measured levels in insulators, which are less surely assigned, HSE06 gave a value for 7, and was 0.54 eV off on average (8% of the insulator's calculated gap), mostly too low. That missed our marks, but beat predicting no change between like cases. Against 36 measured valence offsets at insulators, HSE06 was 0.73 eV off on average (36% of their size), mostly too low. That missed our marks, but beat predicting no change between like cases. HSE06's isotropic hyperfine couplings were a median of 22% from 9 measured ones. That missed our marks, but beat predicting no change between like cases. For SiO₂ on the polar faces of GaN, the HSE06 barrier for holes from GaN into amorphous SiO₂, at its (000-1) face, is 1.60 eV (60%) under the median of 2 laboratories' measurements, which span 1.1 eV. For SiO₂ on the polar faces of GaN, the HSE06 barrier for electrons from GaN into amorphous SiO₂, at its (0001) face, is 0.31 eV (11%) over one laboratory's measurement. For SiO₂ on the polar faces of GaN, the HSE06 barrier for electrons from GaN into amorphous SiO₂, at its (000-1) face, is 1.10 eV (52%) over one laboratory's measurement."], "members": [{"member": "at a depth of 3.9 Å (N101, which was bonded to four Ga)", "note": "In HSE06 these two charges are never the lowest together. In HSE06's charge +4 the passivant has left the vacancy's neighbours, and bonds only to N95. That charge's energies and levels are those of the open vacancy with the passivant beside it. In HSE06's charge +3 the passivant has left the vacancy's neighbours, and bonds only to N95. That charge's energies and levels are those of the open vacancy with the passivant beside it. In HSE06's charge +2 the passivant is beyond a covalent bond's length from every atom of the stack.", "HSE06": -0.95, "HISS": -0.74, "TASK": -1.7}, {"member": "at a depth of 6.5 Å (N68, which was bonded to four Ga)", "note": "In HSE06 these two charges are never the lowest together. In HSE06's charge +4 the passivant has left the vacancy's neighbours, and bonds only to N41. That charge's energies and levels are those of the open vacancy with the passivant beside it. In HSE06's charge +3 the passivant has left the vacancy's neighbours, and bonds only to N41. That charge's energies and levels are those of the open vacancy with the passivant beside it. In HSE06's charge +2 the passivant is beyond a covalent bond's length from every atom of the stack.", "HSE06": -0.62, "HISS": -0.3, "TASK": -1.32, "r²SCAN": -1.29}], "agreement": {"margin": 0.05, "HISS against HSE06": {"on_each_member's_sign": {"agree": 2, "disagree": 0}, "on_each_pair's_order": {"agree": 1, "disagree": 0}, "mean_difference": 0.265, "mean_absolute_difference_as_percent_of_the_mean_size": 33.8, "mean_absolute_difference_in_changes_between_members_as_percent_of_their_mean_size": 33.3}, "TASK against HSE06": {"on_each_member's_sign": {"agree": 2, "disagree": 0}, "on_each_pair's_order": {"agree": 1, "disagree": 0}, "mean_difference": -0.725, "mean_absolute_difference_as_percent_of_the_mean_size": 92.4, "mean_absolute_difference_in_changes_between_members_as_percent_of_their_mean_size": 15.2}}}]}